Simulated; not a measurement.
{"formula": "La2Pt4CuGa3", "space_group": "P-4m2", "property": "plasma frequency and Fermi velocity", "method": {"name": "r²SCAN", "program": "The DFT code and BoltzTraP2 26.3.1", "known_error": "In our tests on 28 metals, its plasma frequencies missed the measured ones by 13% in the median and were mostly too high, most of all in the magnets Fe and FeSn, at 1.7 and 2.6 times the measured."}, "notes": ["BoltzTraP2 interpolated the bands from 693 irreducible k-points. The sums over the Fermi surface are at 300 K, without spin–orbit coupling. The plasma frequency is Drude's, unscreened. All electrons are taken to have one mean free path λ, which isn't calculated. Correlations that make electrons heavier are left out."], "values": {"plasma_frequency_eV": 3.93, "rms_fermi_velocity_1e5_m_per_s": 5.22, "resistivity_times_mean_free_path_1e-16_ohm_m2": 17.5, "lowest_plasma_frequency_eV": 3.02, "highest_plasma_frequency_eV": 4.31, "resistivity_times_mean_free_path_along_best_axis_1e-16_ohm_m2": 14.3, "resistivity_times_mean_free_path_along_worst_axis_1e-16_ohm_m2": 31.9}, "structure": {"cell": {"a": 4.191, "c": 10.884}, "sites": [["La", "2g", 0, 0.5, 0.2585], ["Pt", "1a", 0, 0, 0], ["Pt", "1b", 0.5, 0.5, 0], ["Pt", "2g", 0, 0.5, 0.6375], ["Cu", "1c", 0.5, 0.5, 0.5], ["Ga", "1d", 0, 0, 0.5], ["Ga", "2g", 0, 0.5, 0.8694]], "relaxed_in": "r²SCAN", "starting_structure": "a calculated one from the Alexandria database"}, "ground_state": {"method": "r²SCAN", "program": "dft", "energy_above_hull_meV_per_atom": 14, "magnetic_order": "none"}, "notes_on_the_results": {"notes": ["The plasma frequency is 4.31 eV in the ab plane and 3.02 along c, with a root mean square of 3.93. On their own k-mesh, these sums have 0.41 states per eV and atom at the Fermi level.", "The resistivity times λ is 14.3 × 10⁻¹⁶ Ω m² in the ab plane and 31.9 along c, with a harmonic mean of 17.5."]}, "run_times": {"this_property": ["r²SCAN single point with band energies (10 atoms, 256 k-points, bands at 50 k-points): 29 s on 4 vCPUs (AMD EPYC).", "r²SCAN single point with band energies, 6 runs (10 atoms, 256 k-points): from 13 s (bands at 115 k-points) to 38 s (bands at 693 k-points) on 16 vCPUs (AMD EPYC), summing to 2.8 min.", "BoltzTraP2, band interpolation and Boltzmann transport, 4 runs (10 atoms, 9 bands): from 4 s (50 irreducible k-points) to 7 s (693 irreducible k-points) on 4 vCPUs (Intel Xeon), summing to 21 s.", "Together these used 48 vCPU-minutes."]}}